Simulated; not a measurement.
{"molecule": "CoO(OH)", "what": "The cross section and rate for the ionisation of hydroxooxocobalt by electrons, with its polarisability, in the gas", "formula": "HCoO2", "ligands": {"OH": "hydroxo"}, "about": "Each species is calculated as one molecule in vacuum, in its lowest form found. Molecules are chosen to fill series, and some have never been made.", "series": ["The ions of MO(OH), in the gas", "The ions of Co(O)X, in the gas", "The ions of CoO(OH)ₙ, in the gas"], "method": {"structure": "The lowest form found of the neutral, a quintet, from starts that the learned potential OrbMol-v2 proposed. It was relaxed in ωB97X-D3(BJ), in PySCF.", "cross_section": "The binary-encounter-Bethe (BEB) model of Kim and Rudd (Phys. Rev. A 50, 3954), a formula with no fitted constant, on the binding and kinetic energies of Hartree–Fock orbitals from PySCF 2.15.1. Those are in def2-TZVP. The level with the largest share (92%) of the orbital that ωB97X-D3(BJ)'s ion lacks is moved to ωB97M-V's vertical ionisation energy, as is any that lies above that, and the others keep Hartree–Fock's energies, which are often too deep. The rates depend strongly on those levels, so they're rougher than the peak. It's the total over all the ions that a collision gives, but leaves out excitation followed by autoionisation. Orbitals of like energies are listed together. Atoms beyond Ne have that basis uncontracted, and SBKJC core potentials, after Huo and Kim (Chem. Phys. Lett. 319, 576). Ionisation from those cores is left out.", "on_G₀W₀'s_levels": "The same sum, on ωB97X-D3(BJ)'s orbitals in that basis, with their binding energies from PySCF's G₀W₀ (density-fitted, by analytic continuation), and with no level moved. Each estimates a band of the photoelectron spectrum, without spin–orbit coupling, though beyond about 20 eV a real band often breaks up into satellites. Levels that DFT puts deeper than 40 eV only keep DFT's energies, and are marked so. A level's make-up is Löwdin's, in the free atoms' orbitals. Each spin has levels of its own, which only roughly stand for the ion's multiplets.", "dipole_and_polarisability": "ωB97M-V without its VV10 term, in PySCF, with all electrons in x2c-TZVPPall and diffuse functions. The polarisability is the electronic part alone, from the dipole in small static fields."}, "checks_against_measurements": ["On 1 measured peak cross section of a transition metal's compound, BEB on Hartree–Fock's levels is off by 0.30 Å² (2.0%), but that is too few to judge. BEB on G₀W₀'s levels is off by 9.7%.", "The rates, and the cross sections away from the peak, aren't checked.", "On 23 measured first photoelectron bands of transition metals' compounds (mostly closed shells), G₀W₀ is off by a mean of 0.25 eV (2.6%) and at most 0.7 eV, which passes the limit of 5% that was set beforehand. Their deeper levels aren't checked.", "On 16 measured polarisabilities (of hydrides, halides, three metallocenes and OsO4), ωB97M-V is off by a mean of 0.31 Å³ (3.6%), which passes the limit of 6% that was set beforehand, as do its trends. It had no case like this one, so this counts as unchecked."], "doubts": ["Some of these results are doubtful; see the notes after them."], "vertical_ionisation_energy_eV": {"ωB97M-V": 10.7, "PBE0-D3(BJ)": 10.57, "r²SCAN-D4": 10.32, "B2GP-PLYP-D3(BJ)": 11.58, "CCSD(T)": 10.88}, "Hartree–Fock_orbitals_[binding_eV,kinetic_eV,electrons]": [[12.4, 73.9, 1, "moved to the ionisation energy"], [12.5, 56.1, 1], [12.6, 69.4, 1], [12.6, 81.7, 1], [13.0, 58.3, 1], [13.7, 89.5, 1], [14.0, 91.6, 1], [14.1, 71.4, 1], [15.1, 167.6, 1], [15.5, 111.9, 1], [16.0, 177.1, 1], [16.6, 69.2, 1], [17.9, 71.8, 1], [18.7, 219.7, 1], [20.0, 223.4, 1], [20.1, 177.4, 1], [20.5, 155.6, 1], [21.1, 209.2, 1], [31.4, 79.8, 1], [34.4, 73.7, 2], [35.9, 83.9, 1], [77.9, 113.7, 3], [87.8, 116.3, 3], [121.9, 60.1, 1], [130.3, 61.0, 1], [558.7, 794.5, 4]], "BEB_cross_section_Å²": {"12 eV": 0.0415, "15 eV": 0.417, "20 eV": 1.44, "30 eV": 3.15, "50 eV": 4.92, "70 eV": 5.62, "100 eV": 5.92, "200 eV": 5.41, "500 eV": 3.64, "1000 eV": 2.35}, "its_peak": {"eV": 108, "Å²": 5.93}, "BEB_rate_coefficient_for_Maxwellian_electrons_m³_per_s": {"kT = 2 eV": {"value": 5.8e-17, "with_the_methods'_highest_and_lowest_ionisation_energies": [4.9e-17, 6.4e-17]}, "kT = 3 eV": {"value": 6.2e-16, "with_the_methods'_highest_and_lowest_ionisation_energies": [5.7e-16, 6.6e-16]}, "kT = 5 eV": {"value": 5e-15, "with_the_methods'_highest_and_lowest_ionisation_energies": [4.8e-15, 5.2e-15]}, "kT = 10 eV": {"value": 3.1e-14, "with_the_methods'_highest_and_lowest_ionisation_energies": [3e-14, 3.2e-14]}}, "on_G₀W₀'s_levels": {"G₀W₀_levels_[binding_eV,kinetic_eV,electrons,make-up]": [[10.9, 63.3, 1, "92% O 2p"], [10.9, 106.1, 1, "85% O 2p"], [11.2, 77.6, 1, "84% O 2p"], [11.3, 104.7, 1, "77% O 2p"], [11.7, 93.6, 1, "64% O 2p"], [11.8, 214.2, 1, "99% Co 3d"], [12.0, 101.3, 1, "65% O 2p, 31% Co 3d"], [12.3, 70.0, 2, "92% O 2p"], [12.3, 93.5, 1, "63% O 2p, 36% Co 3d"], [13.1, 88.0, 1, "70% O 2p, 24% Co 3d"], [14.0, 221.7, 1, "100% Co 3d"], [14.6, 111.9, 1, "55% O 2p, 28% Co 3d"], [15.1, 225.4, 1, "100% Co 3d"], [15.6, 182.6, 2, "80% Co 3d"], [16.8, 61.5, 1, "71% O 2p"], [17.4, 110.7, 1, "50% O 2p, 37% Co 3d"], [27.3, 82.3, 1, "89% O 2s"], [29.4, 84.5, 1, "91% O 2s"], [30.2, 75.0, 2, "76% O 2s"], [69.6, 113.8, 3, "100% Co 3p", "DFT's"], [74.0, 115.7, 3, "100% Co 3p", "DFT's"], [107.8, 60.0, 1, "99% Co 3s", "DFT's"], [112.0, 60.7, 1, "99% Co 3s", "DFT's"], [522.8, 793.9, 4, "100% O 1s", "DFT's"]], "BEB_cross_section_Å²": {"12 eV": 0.106, "15 eV": 0.827, "20 eV": 2.2, "30 eV": 4.18, "50 eV": 6.19, "70 eV": 6.94, "100 eV": 7.24, "200 eV": 6.55, "500 eV": 4.38, "1000 eV": 2.81}, "its_peak": {"eV": 104, "Å²": 7.24}, "BEB_rate_coefficient_for_Maxwellian_electrons_m³_per_s": {"kT = 2 eV": 1.1e-16, "kT = 3 eV": 1.1e-15, "kT = 5 eV": 7.7e-15, "kT = 10 eV": 4.3e-14}, "agreement": "Its first level, at 10.89 eV, is 1% above ωB97M-V's vertical ionisation energy without its spin–orbit shift. Its peak is 22% above that on Hartree–Fock's levels, and its rate at kT = 3 eV is 71% above theirs."}, "in_ωB97M-V": {"dipole_moment_D": 2.15, "mean_polarisability_Å³": 5.65}, "atoms_in_ωB97X-D3(BJ)_Å": "Co 0.000 0.000 0.000; O -0.475 0.864 -1.288; O 0.504 -0.991 1.388; H 1.115 -0.783 2.094", "notes_on_the_results": {"doubts": ["The double hybrid lies 0.88 eV outside the other functionals' range for the vertical ionisation energy. Either side may be wrong, as where one determinant describes a species badly.", "In ωB97M-V, CoO(OH)⁺ at the neutral's structure is a mixture of spins (⟨S²⟩ is 4.53, against 3.75 for a pure quartet), and no energy is corrected for that."]}, "run_times": ["ωB97X-D3(BJ) relaxations of a neutral species, with its vibrations, and its single points in four functionals and with spin–orbit coupling, and its ions at that structure, its Hartree–Fock orbitals and its dipole in small fields, in PySCF (4 atoms): 518 s on 4 vCPUs (AMD EPYC).", "ωB97X-D3(BJ) single points of a neutral and its cation, with the neutral's Hartree–Fock orbitals and G0W0 levels, in PySCF (4 atoms): 32 s on 4 vCPUs (AMD EPYC)."]}